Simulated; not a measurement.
{"material": "amorphous SiO₂/largely crystalline HfO₂ with an oxide layer of 50% Al and 50% Ca, at 3.6×10¹⁴ cations/cm²", "family": "thinner and thicker dipole layers between amorphous silica and largely crystalline hafnia", "design": {"dopant": "Al", "codopant": "Ca", "share": 50, "cations": 4}, "added_cations_1e14_per_cm2": {"Al": 1.81, "Ca": 1.81}, "method": "Learned potentials made this structure. NEP89 quenched the two films, and PET-MAD relaxed them, and then, with every mass set to 25 u, melted the middle of the stack at 5000 K, held it at 3200 K for 4.5 ps, cooled it to 1400 K in 9 ps and then to 100 K, and relaxed it. r²SCAN at 500 eV (PAW, Γ point, dipole correction) then relaxed it for up to 12 steps, towards 0.12 eV/Å. Atoms tagged 0 stayed where the potentials put them, and those tagged 2 moved as one body. The undoped stacks' and crystalline oxides' values were calculated beforehand in the DFT code, with the same PAW files. A threshold shift is the vacuum step of a blank, which is the same stack with a layer of HfO₂, less this stack's. The blank's layer has as many cations as this one. What HSE06 adds to the blank is taken from a blank with eight. No cell was tested for whether bonds still join the silica to the hafnia.", "check_against_measurements": "At this dose the method failed its check. With La, Al and Y, mean shifts from the blank were 0.165 V off, where predicting no shift gives 0.166, though the three came out in the measured order. From the stack with no layer, which wasn't the check's zero, they were 0.05 V off. The measured values were interpolated or scaled from other doses, and the other elements and quantities are unchecked at this one. Measured with Al alone, in other stacks: +40 mV for each 10¹⁴/cm² (Suarez-Segovia et al., IEEE Electron Device Letters), and +0.12 V for 0.56 nm of its oxide (Zheng et al., IEEE Transactions on Electron Devices, 2022). No measured shift was compared for Ca.", "limits": "There is no silicon channel, gate metal or fixed charge, and the layer was put at the interface by hand. The potentials have no explicit long-range electrostatics. PET-MAD's energies favour large dipoles more than r²SCAN's do, so it probably exaggerates differences between layers. The slab's free faces can set its gap. The melt's height is fixed by an assumed volume for each oxide, which the added thickness mostly repeats.", "note": "This is one small glass. Its step scatters from glass to glass by 0.6 to 1.2 V, depending on the layer, so only the mean of many is a prediction. A state's shares are as the DFT code divides it among the atoms, and another division would give other shares.", "zero_of_the_shifts": "The blank only adds HfO₂ to HfO₂, which should shift nothing, yet its vacuum step lies 0.21 ± 0.05 V from that of the stack with no layer, for an unknown cause. So the zero of these shifts is unsure by about that much, and those from the blank were mostly more negative than the measured ones.", "threshold_shift_of_all_cells_V": {"mean": -0.305, "standard_error": 0.076, "cells": 128, "mean_from_the_stack_with_no_layer": -0.091}, "r2SCAN": {"vacuum_step_hafnia_less_silica_eV": -1.144, "slab_gap_eV": 3.968, "highest_filled_state_shares": {"Si": 0.0, "O": 0.95, "Hf": 0.05, "Ca": 0.0, "Al": 0.0}, "lowest_empty_state_shares": {"Si": 0.0, "O": 0.39, "Hf": 0.61, "Ca": 0.0, "Al": 0.0}, "threshold_shift_V": -0.212, "largest_force_left_eV_per_angstrom": 0.119, "dopants": {"Al": {"effective_coordination_number": 3.92, "oxygen_bond_angstrom": 1.756, "share_of_its_oxygens_on_Si": 0.5, "share_of_its_oxygens_on_Hf": 0.62}, "Ca": {"effective_coordination_number": 4.92, "oxygen_bond_angstrom": 2.361, "share_of_its_oxygens_on_Si": 0.67, "share_of_its_oxygens_on_Hf": 0.56}}, "Si_O_Si_bridges": 43, "oxygens_on_one_Si": 10, "O_O_bonds": 0}, "structure_from_the_learned_potentials": {"cell_angstrom": [10.5, 10.5, 28.0], "elements": "Si Si O O O O Si Si O Si Si Si O O Si O O O O O Si Si Si O Si Si O O Si Si O Si O O O O O Si Si O O O O O O O O O O O Si O Si O O O Si O O O Si O O O O O O O O Si Si O O O O O O O O Hf Hf O Hf Hf O O Hf O O Hf Hf O O O Hf O O O O O O O Hf O O Hf Hf Hf Hf O O Hf Hf O O O Hf Hf O O O O O O Hf O O Hf Hf O O O O Hf O O Hf O O O Hf O Hf O O O Ca O O O Al Ca Al", "tags": "010100010111011111010101011000001110111100011011101101011010000110011010122222112222222112211212121211111112222112212221112122121212211111221111111111111", "positions_angstrom": [[0.085, 1.847, 6.559], [0.995, 8.082, 9.549], [5.733, 1.923, 9.222], [7.49, 5.163, 13.18], [9.48, 2.924, 5.928], [9.494, 8.159, 6.499], [8.336, 3.964, 6.555], [1.464, 8.922, 14.31], [6.788, 7.422, 6.269], [2.788, 2.379, 11.314], [6.815, 2.069, 10.456], [2.25, 10.074, 11.538], [6.843, 3.628, 5.98], [3.93, 7.662, 12.313], [4.776, 8.628, 11.353], [1.641, 3.314, 11.908], [6.207, 8.942, 11.989], [8.399, 10.079, 13.339], [8.656, 5.58, 6.451], [7.704, 7.813, 13.837], [0.212, 9.227, 6.85], [0.098, 3.817, 11.707], [4.4, 2.756, 8.827], [0.266, 5.372, 12.274], [8.275, 7.118, 6.931], [8.684, 7.155, 10.074], [1.369, 8.915, 10.871], [4.267, 8.167, 5.488], [3.259, 9.254, 6.238], [3.869, 7.798, 8.606], [1.657, 8.867, 6.127], [5.261, 3.991, 6.241], [5.92, 2.617, 13.936], [7.85, 5.928, 10.707], [1.146, 7.442, 13.681], [4.216, 2.88, 5.616], [3.844, 9.943, 11.3], [5.322, 1.431, 13.0], [4.338, 6.21, 12.907], [3.515, 3.168, 10.1], [1.594, 2.156, 6.01], [10.28, 0.24, 6.363], [2.362, 7.375, 9.034], [4.87, 8.01, 9.861], [1.748, 10.06, 13.09], [8.092, 7.309, 8.551], [8.299, 1.717, 9.843], [1.925, 1.034, 10.919], [6.852, 3.584, 11.005], [3.715, 9.208, 7.809], [6.888, 5.038, 11.681], [8.546, 8.37, 11.176], [5.203, 6.975, 6.167], [5.333, 5.542, 11.783], [8.313, 3.641, 8.136], [4.988, 0.317, 14.208], [7.736, 8.841, 12.517], [0.012, 2.103, 8.161], [10.306, 7.021, 9.847], [4.516, 6.73, 7.607], [3.172, 1.799, 6.287], [5.078, 5.465, 5.541], [3.427, 1.845, 7.898], [9.679, 2.971, 12.708], [10.08, 3.668, 10.165], [3.462, 0.288, 5.731], [4.916, 3.97, 7.854], [3.905, 1.956, 12.379], [6.333, 1.152, 11.727], [9.313, 2.744, 9.029], [1.356, 5.853, 13.426], [0.502, 9.185, 8.469], [6.657, 8.721, 16.423], [4.356, 4.271, 20.699], [1.88, 2.515, 22.457], [4.689, 6.02, 22.511], [9.939, 2.513, 22.512], [1.88, 6.018, 22.458], [5.145, 6.399, 14.278], [7.464, 4.684, 17.481], [3.246, 9.517, 20.984], [7.129, 9.519, 22.456], [5.834, 7.766, 22.086], [0.582, 4.262, 22.087], [4.356, 0.768, 20.7], [1.828, 7.768, 20.498], [0.581, 7.764, 22.085], [0.088, 9.575, 14.89], [8.167, 2.166, 18.735], [0.585, 0.763, 22.087], [8.497, 9.516, 20.984], [0.296, 2.491, 15.494], [4.246, 7.996, 17.327], [9.609, 0.765, 20.699], [4.992, 2.23, 15.641], [7.079, 7.764, 20.498], [2.262, 4.294, 17.163], [1.88, 9.516, 22.457], [0.856, 9.093, 17.943], [7.13, 6.019, 22.458], [8.009, 3.153, 16.138], [5.802, 9.531, 18.926], [4.152, 4.363, 18.265], [8.62, 0.353, 16.617], [5.523, 3.606, 17.03], [9.717, 7.858, 18.208], [0.852, 4.45, 18.557], [3.245, 6.02, 20.984], [5.831, 0.766, 22.086], [4.688, 9.516, 22.511], [7.126, 2.516, 22.456], [4.53, 9.611, 16.022], [2.231, 0.86, 18.321], [9.939, 6.014, 22.509], [1.829, 4.267, 20.501], [3.084, 9.63, 18.983], [8.496, 2.514, 20.985], [8.496, 6.014, 20.984], [4.686, 2.52, 22.512], [9.293, 7.748, 16.351], [5.814, 0.736, 16.784], [2.903, 5.492, 13.071], [9.606, 4.262, 20.7], [3.382, 2.51, 18.882], [3.246, 2.519, 20.984], [7.078, 0.766, 20.5], [8.217, 6.4, 18.664], [5.831, 4.268, 22.088], [9.461, 2.185, 17.067], [7.076, 4.268, 20.501], [5.718, 5.723, 18.314], [1.829, 0.769, 20.499], [9.607, 7.765, 20.697], [6.245, 7.77, 18.257], [8.441, 9.356, 18.848], [0.691, 6.456, 18.408], [8.526, 9.219, 15.374], [3.254, 2.908, 15.143], [4.357, 7.768, 20.697], [9.939, 9.514, 22.511], [7.122, 0.38, 18.283], [7.494, 5.75, 15.888], [2.409, 7.867, 18.329], [0.689, 2.215, 18.279], [2.801, 8.859, 15.201], [3.133, 5.976, 18.939], [9.146, 4.246, 14.51], [3.298, 0.583, 16.687], [9.601, 4.276, 17.716], [0.967, 4.971, 14.734], [1.734, 3.584, 15.544], [10.337, 1.021, 13.586], [6.864, 6.321, 14.385]]}, "structure_after_r2SCAN": {"cell_angstrom": [10.5, 10.5, 28.0], "elements": "Si Si O O O O Si Si O Si Si Si O O Si O O O O O Si Si Si O Si Si O O Si Si O Si O O O O O Si Si O O O O O O O O O O O Si O Si O O O Si O O O Si O O O O O O O O Si Si O O O O O O O O Hf Hf O Hf Hf O O Hf O O Hf Hf O O O Hf O O O O O O O Hf O O Hf Hf Hf Hf O O Hf Hf O O O Hf Hf O O O O O O Hf O O Hf Hf O O O O Hf O O Hf O O O Hf O Hf O O O Ca O O O Al Ca Al", "tags": "010100010111011111010101011000001110111100011011101101011010000110011010122222112222222112211212121211111112222112212221112122121212211111221111111111111", "positions_angstrom": [[0.085, 1.847, 6.559], [1.002, 8.086, 9.548], [5.733, 1.923, 9.222], [7.443, 5.185, 13.127], [9.48, 2.924, 5.928], [9.494, 8.159, 6.499], [8.336, 3.964, 6.555], [1.5, 8.944, 14.334], [6.788, 7.422, 6.269], [2.78, 2.353, 11.319], [6.827, 2.067, 10.43], [2.313, 10.027, 11.538], [6.843, 3.628, 5.98], [3.987, 7.767, 12.272], [4.824, 8.668, 11.246], [1.64, 3.308, 11.916], [6.273, 8.984, 11.811], [8.466, 10.123, 13.124], [8.656, 5.58, 6.451], [7.727, 7.846, 13.656], [0.212, 9.227, 6.85], [0.125, 3.885, 11.624], [4.4, 2.756, 8.827], [0.313, 5.457, 12.118], [8.275, 7.118, 6.931], [8.737, 7.114, 10.026], [1.356, 8.906, 10.896], [4.267, 8.167, 5.488], [3.259, 9.254, 6.238], [3.869, 7.798, 8.606], [1.657, 8.867, 6.127], [5.261, 3.991, 6.241], [5.942, 2.444, 13.864], [7.929, 5.88, 10.674], [1.179, 7.516, 13.607], [4.216, 2.88, 5.616], [3.86, 9.953, 11.084], [5.354, 1.294, 12.903], [4.362, 6.275, 12.788], [3.477, 3.143, 10.086], [1.594, 2.156, 6.01], [10.28, 0.24, 6.363], [2.362, 7.375, 9.034], [4.92, 7.961, 9.809], [2.064, 9.976, 13.144], [8.092, 7.309, 8.551], [8.321, 1.72, 9.845], [1.849, 1.005, 11.037], [6.819, 3.579, 10.985], [3.715, 9.208, 7.809], [6.892, 5.049, 11.617], [8.622, 8.369, 11.059], [5.203, 6.975, 6.167], [5.356, 5.621, 11.659], [8.313, 3.641, 8.136], [5.014, 0.076, 13.988], [7.786, 8.869, 12.354], [0.012, 2.103, 8.161], [10.348, 6.976, 9.783], [4.516, 6.73, 7.607], [3.172, 1.799, 6.287], [5.078, 5.465, 5.541], [3.427, 1.845, 7.898], [9.652, 3.085, 12.6], [10.127, 3.705, 10.089], [3.462, 0.288, 5.731], [4.916, 3.97, 7.854], [3.948, 1.858, 12.286], [6.38, 1.087, 11.645], [9.313, 2.744, 9.029], [1.384, 5.946, 13.278], [0.502, 9.185, 8.469], [6.756, 8.863, 16.112], [4.433, 4.329, 20.302], [1.957, 2.573, 22.06], [4.766, 6.078, 22.114], [10.016, 2.571, 22.115], [1.957, 6.076, 22.061], [5.138, 6.424, 14.179], [7.543, 4.672, 17.308], [3.323, 9.575, 20.587], [7.206, 9.577, 22.059], [5.911, 7.824, 21.689], [0.659, 4.321, 21.69], [4.433, 0.826, 20.303], [1.906, 7.826, 20.102], [0.658, 7.822, 21.688], [0.136, 9.737, 14.7], [8.191, 2.331, 18.394], [0.662, 0.822, 21.69], [8.574, 9.574, 20.587], [0.37, 2.531, 15.198], [4.506, 7.938, 17.0], [9.686, 0.823, 20.302], [4.856, 2.302, 15.488], [7.156, 7.822, 20.102], [2.357, 4.314, 16.836], [1.957, 9.574, 22.06], [0.894, 9.3, 17.708], [7.207, 6.077, 22.062], [8.073, 3.256, 15.864], [5.874, 9.572, 18.539], [4.232, 4.458, 18.0], [8.658, 0.466, 16.339], [5.554, 3.69, 16.741], [9.868, 7.946, 17.905], [0.939, 4.549, 18.188], [3.322, 6.078, 20.587], [5.908, 0.824, 21.69], [4.765, 9.574, 22.114], [7.204, 2.574, 22.059], [4.732, 9.696, 15.893], [2.227, 0.872, 17.946], [10.016, 6.072, 22.112], [1.906, 4.325, 20.104], [3.215, 9.662, 18.518], [8.572, 2.572, 20.588], [8.573, 6.073, 20.587], [4.763, 2.578, 22.115], [9.382, 7.845, 16.062], [5.848, 0.821, 16.536], [2.912, 5.579, 12.877], [9.683, 4.32, 20.303], [3.449, 2.55, 18.507], [3.323, 2.577, 20.587], [7.156, 0.824, 20.103], [8.38, 6.423, 18.392], [5.908, 4.326, 21.691], [9.531, 2.266, 16.748], [7.153, 4.326, 20.104], [5.832, 5.753, 18.137], [1.906, 0.827, 20.102], [9.684, 7.824, 20.3], [6.394, 7.779, 17.962], [8.489, 9.392, 18.48], [0.843, 6.56, 17.878], [8.585, 9.326, 15.12], [3.261, 3.046, 14.7], [4.434, 7.826, 20.3], [10.016, 9.572, 22.114], [7.201, 0.446, 17.966], [7.487, 5.885, 15.801], [2.527, 7.962, 17.682], [0.742, 2.297, 17.968], [2.604, 8.725, 15.529], [3.205, 6.094, 18.527], [9.199, 4.424, 14.366], [3.37, 0.765, 16.299], [9.708, 4.366, 17.337], [0.985, 5.07, 14.57], [1.774, 3.646, 15.246], [10.474, 1.12, 13.307], [6.86, 6.402, 14.288]]}, "run_times": ["melt and quench of 2 cells with the learned potential PET-MAD, 64 runs (153 atoms): 3,004 to 7,152 s each on 4 vCPUs (AMD EPYC).", "r²SCAN relaxation, 128 runs (153 atoms): 80 to 699 s each on 16 vCPUs (AMD EPYC, Intel Xeon).", "HSE06 single point, 4 runs (153 atoms): 375 to 753 s each on 16 vCPUs (AMD EPYC, Intel Xeon)."]}